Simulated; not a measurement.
{"formula": "La3CrN5", "space_group": "I4/mcm", "property": "surface energy and band edges", "of": {"face": "(1 0 1)", "termination": "half a plane of N, with N at 0.09 Å and La at 1.03 Å beneath it as cut"}, "method": {"name": "r²SCAN on a slab, with HSE06 for the band edges that are marked so", "program": "dft", "known_error": "In our tests on ten faces, ionisation energies were on average 0.4 eV off in HSE06 and 0.8 in r²SCAN, and up to 1.1 and 1.7 too low (MgO), and seven faces' affinities 0.3 and 0.4 eV off on average, and up to 0.9 and 1.2; the surface energy is untested."}, "notes": ["The cut leaves half of one plane on each side, and a face that ends in a whole plane can have very different values.", "The cut breaks 28.7 La–N (2.52 to 2.85 Å) bonds per nm², besides 15.5 La–La (3.40 to 3.79 Å) contacts, for the two new faces together.", "The slab is bare and stoichiometric. A learned potential (PET-OMat) chose its cut and starting positions, from which r²SCAN relaxed it, with its middle held. A reconstruction may have been missed."], "values": {"surface_energy_J_per_m2": 1.08, "ionisation_energy_eV": 3.76, "electron_affinity_eV": 3.06, "ionisation_energy_hse06_eV": 4.14, "electron_affinity_hse06_eV": 2.89, "gap_at_face_eV": 0.7, "tensile_surface_stress_averaged_over_directions_N_per_m": 0.6, "outer_atoms_move_out_from_slab_middle_A": {"N": -0.47}}, "structure": {"cell": {"a": 6.866, "c": 11.27}, "sites": [["La", "4a", 0, 0, 0.25], ["La", "8h", 0.1749, 0.6749, 0], ["Cr", "4b", 0, 0.5, 0.25], ["N", "4c", 0, 0, 0], ["N", "16l", 0.1412, 0.6412, 0.3428]], "relaxed_in": "r²SCAN", "starting_structure": "a calculated one from the Alexandria database", "slab": {"atoms": 108, "thickness_A": 17.6, "surface_cell": {"a": 7.44, "b": 12.23, "gamma": 95.2}}}, "ground_state": {"method": "r²SCAN", "program": "dft", "energy_above_hull_meV_per_atom": 0, "magnetic_order": "none"}, "notes_on_the_results": {"notes": ["The remaining notes are on the crystal's structure and ground state.", "At its size, the gap in r²SCAN is typically 20 to 40% too narrow, by our tests, and can be under half the real one."]}, "run_times": {"this_property": ["The learned potential PET-OMat, first guess at the structure, which DFT may not use (18 atoms): 7 s on 4 vCPUs (AMD EPYC).", "The learned potential PET-OMat, screening and relaxations of candidate slabs, 3 runs (at most 128 atoms): from 2.2 min (1 face) to 7.0 min (12 faces) on 16 vCPUs (AMD EPYC), summing to 12 min.", "r²SCAN relaxation in a fixed cell, 6 runs (cell with vacuum): from 46 s (54 atoms, 8 k-points, 6 steps) to 2.0 min (90 atoms, 9 k-points, 7 steps) on 16 vCPUs, summing to 7.7 min.", "r²SCAN single point, 10 runs: from 26 s (54 atoms, 6 k-points, cell with vacuum) to 2.0 min (108 atoms, 12 k-points, cell with vacuum) on 16 vCPUs (Intel Xeon), summing to 8.8 min.", "r²SCAN single point, 2 runs (18 atoms): 44 s (150 k-points) and 51 s (120 k-points) on 4 vCPUs (Intel Xeon).", "r²SCAN single point with band energies, 3 runs (cell with vacuum): from 2.7 min (90 atoms, 12 k-points, bands at 17 k-points) to 3.3 min (108 atoms, 12 k-points, bands at 17 k-points) on 16 vCPUs (Intel Xeon), summing to 8.7 min.", "r²SCAN single point with band energies (18 atoms, 75 k-points, bands at 1 k-point): 19 s on 4 vCPUs (Intel Xeon).", "HSE06 single point with band energies (18 atoms, 75 k-points, bands at 3 k-points): 31 s on 16 vCPUs (Intel Xeon).", "HSE06 single point, 3 runs (6 k-points, cell with vacuum): from 3.5 min (54 atoms) to 9.7 min (72 atoms) on 16 vCPUs (Intel Xeon), summing to 17 min.", "Together these used 15 vCPU-hours.", "These runs were for 3 cuts of its faces together."]}}